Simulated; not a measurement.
{"formula": "Ca2PbNpO6", "space_group": "R3", "property": "relaxed structure and formation energy", "method": {"name": "r²SCAN+U (U = 1 eV on Np)", "program": "dft", "known_error": "On 18 oxides and halides of Np and Pu in our tests, each left out of the fit of its elements' energies, it missed measured formation enthalpies by 0.04 eV per atom on average, but, partly against estimated enthalpies, it put some halides 0.05 to 0.27 too low."}, "notes": ["A learned potential took the relaxation's first steps, and DFT finished it. No distortion of lower symmetry was looked for, except any that an order of spins or orbitals brings, so the crystal may be unstable against one.", "The values with spin–orbit coupling rest on a further run, with no atom moved and the spins started along c. All the others leave it out. Without spin–orbit coupling, the formation energy of a compound of Pb or Bi is probably too low.", "The hull is built from a list of measured and predicted phases of these elements, in the same method. Most of those were relaxed by a learned potential and then loosely by DFT, which in a few left the potential's cell as it was.", "The energies of the metals with a U, and of O₂, F₂ and Cl₂, each have a shift that is fitted to measured formation enthalpies.", "A label such as Ca1 counts that element's sites, in the structure's order.", "The formation energy is relative to fcc Ca, fcc Pb, Np's fitted energy and O₂'s fitted energy.", "Our list of phases has no other structure of this formula, so none was compared.", "The moments on neptunium are the spins alone, without the orbital moment, which opposes the spin and is usually as large or larger. The real moments on neptunium, and their order, may be quite different, or they may vanish.", "Neptunium has no stable isotope, so this crystal is radioactive.", "Its gap is called direct or indirect in the zone of the magnetic cell, which is twice as large as the crystal's primitive cell and folds its bands.", "The formation energy isn't corrected for spin–orbit coupling.", "In our tests on NpO₂ and PuO₂, the gap in r²SCAN+U was 0.9 to 1.4 eV too narrow (against the measured gaps in McCleskey et al., J. Appl. Phys. 113, 013515, 2013).", "With spin–orbit coupling a gap in r²SCAN+U is usually too narrow, so it needn't be nearer the real one than the gap without.", "r²SCAN+U can choose the wrong magnetic order, or give one to a crystal that really has none."], "caution": "Some of these results are doubtful; see the notes after them.", "values": {"formation_energy_eV_per_atom": -2.818, "energy_above_hull_meV_per_atom": 65, "band_gap_eV": 2.34, "gap_is_direct": false, "least_direct_gap_eV": 2.35, "density_g_per_cm3": 6.61, "volume_Å3_per_atom": 15.6, "magnetic_order": "antiferromagnetic", "kind_of_order_is_decided_in_this_method": true, "net_moment_μB_per_formula_unit": 0.0, "band_gap_with_spin_orbit_eV": 1.93, "dimensions_of_bonding": 3, "is_polar": true, "nearest_neighbours_Å": {"Np–O": 2.08, "Ca–O": 2.31, "Pb–O": 2.41}, "neighbours": {"Ca1": "6 O (3 at 2.31 and 3 at 2.44 Å) [CaO₆ octahedron, angles 73 to 106°]", "Ca2": "6 O (3 at 2.33 and 3 at 2.51 Å) [CaO₆ octahedron, angles 67 to 106°]", "Pb": "6 O (3 at 2.41 and 3 at 2.71 Å)", "Np": "6 O at 2.08 Å [NpO₆ octahedron, angles 84 to 98°]", "O1": "1 Np at 2.08 Å, 2 Ca at 2.31 and 2.51 Å and 1 Pb at 2.41 Å", "O2": "1 Np at 2.08 Å, 2 Ca at 2.33 and 2.44 Å and 1 Pb at 2.71 Å"}, "shortest_distances_of_other_pairs_Å": {"Ca–Np": 3.26, "Ca–Pb": 3.34}, "lowest_mixture_of_other_formulas": [{"formula": "Ca2NpO5", "space_group": "P2_1/c", "share_of_atoms": 0.8, "formation_energy_eV_per_atom": -3.274, "structure_is_by_analogy": true}, {"formula": "PbO", "space_group": "P4/nmm", "share_of_atoms": 0.2, "formation_energy_eV_per_atom": -1.322, "structure_is_from": "the Materials Project"}], "energy_above_that_mixture_meV_per_atom": 65}, "structure": {"cell": {"a": 5.889, "c": 15.576}, "sites": [["Ca", "3a", 0, 0, 0], ["Ca", "3a", 0, 0, 0.4852], ["Pb", "3a", 0, 0, 0.2144], ["Np", "3a", 0, 0, 0.6948], ["O", "9b", 0.0098, 0.7326, 0.6094], ["O", "9b", 0.0155, 0.3726, 0.4271]], "relaxed_in": "r²SCAN+U (U = 1 eV on Np)", "before_relaxation": {"source": "a calculated one from the Alexandria database", "space_group": "R3", "cell": {"a": 5.932, "c": 15.75}, "sites": [["Ca", "3a", 0, 0, 0], ["Ca", "3a", 0, 0, 0.4854], ["Pb", "3a", 0, 0, 0.214], ["Np", "3a", 0, 0, 0.6948], ["O", "9b", 0.0085, 0.7319, 0.61], ["O", "9b", 0.0168, 0.3735, 0.4271]]}}, "notes_on_the_results": {"notes": ["The lowest orders that were compared lie within 1 meV per magnetic atom of each other, so in this method the crystal would order only below about 10 K, if at all, unless other pairs of spins couple more strongly.", "Through its 6 O, Ca1 shares a face with 1 Pb, edges with 3 Np, and corners with 6 Ca (Ca–O–Ca 121 to 133°) and 3 Pb. Through its 6 O, Ca2 shares a face with 1 Np, edges with 3 Pb, and corners with 6 Ca (Ca–O–Ca 121 to 133°) and 3 Np. Through its 6 O, Pb shares a face with 1 Ca, edges with 3 Ca, and corners with 3 Ca and 6 Np. Through its 6 O, Np shares a face with 1 Ca, edges with 3 Ca, and corners with 3 Ca and 6 Pb.", "Occupations of the f shells' natural orbitals, out of 1 for each spin, with U = 1 eV on Np: Np, majority 1.00, 0.37 × 3, 0.14, 0.13 × 2 and minority 0.26, 0.25 × 2, 0.13, 0.12 × 2, 0.01. These 5f orbitals are found without spin–orbit coupling, which would mix them, so the real states are combinations of them.", "The electrons with a U may settle in several states, and this is the lowest that a search found in this cell."]}, "run_times": {"relaxation_and_ground_state": ["The learned potential PET-OMat, first guess at the structure, which DFT may not use (10 atoms): 7 s on 4 vCPUs (Intel Xeon).", "r²SCAN+U single point, 8 runs: from 6 s (10 atoms, 50 k-points, light settings) to 53 s (20 atoms, 18 k-points, spin-polarised, light settings) on 4 vCPUs (Intel Xeon), summing to 4.6 min.", "r²SCAN+U single point, 6 runs (spin-polarised): from 19 s (20 atoms, 32 k-points, light settings) to 4.3 min (20 atoms, 200 k-points) on 16 vCPUs (Intel Xeon), summing to 6.5 min.", "r²SCAN+U search for the lowest filling of the orbitals, 2 runs (spin-polarised, light settings): 42 s (20 atoms, 12 k-points) and 92 s (10 atoms, 16 k-points) on 4 vCPUs (Intel Xeon).", "r²SCAN+U relaxation (10 atoms, 4×4×4 k-mesh, spin-polarised, 6 steps): 65 s on 16 vCPUs (Intel Xeon).", "r²SCAN+U single point with band energies, 3 runs (20 atoms, spin-polarised): from 31 s (24 k-points, bands at 14 k-points) to 4.5 min (200 k-points, bands at 94 k-points) on 16 vCPUs (Intel Xeon), summing to 9.3 min.", "r²SCAN+U+SOC single point with band energies, 2 runs (20 atoms, 24 k-points): 3.2 min (bands at 14 k-points) and 47 min (with a search for the band edges over many further k-points) on 16 vCPUs (Intel Xeon).", "Together these used 18 vCPU-hours."]}}